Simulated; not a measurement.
{"film": "CoSi2", "face": "CoSi₂(110)", "precursor": "CoH(PF3)4", "co_reactants": ["SiH3N(CH3)2"], "about": "A calculated cycle of thermal atomic layer deposition (ALD), in growth on one face of the film itself, so it says nothing of nucleation on another material. Its values are calculated, and use a measurement only where they say so. The precursor and the process may never have been tried, and volatility wasn't calculated. * marks an adsorbed species, (g) a gas and (s) a solid. Formulas show which atoms are joined, and no multiple bonds.", "caveat": "In rev-vdW-DF2's tests of this slab with Cl, CO and an adatom, a finer k-mesh than the energies' moved an energy of adsorption by up to 0.03 eV (1.8%), a wider cell (where the site was the same) by 0.02 eV (1.3%), and more held layers by 0.03 eV (1.8%), where the percentages are of those energies' mean size.", "series": ["Thermal ALD on CoSi₂(110) with SiH3N(CH3)2, in which the metal's precursor changes", "Thermal ALD on CoSi₂(110) from CoH(PF3)4, in which the co-reactant changes", "Thermal ALD from CoH(PF3)4 and SiH3N(CH3)2, in which the film or its face changes"], "conditions": "CoH(PF3)4 at 10 Pa for 2 s, then SiH3N(CH3)2 at 100 Pa for 10 s, each followed by 5 s in vacuum.", "method": {"slab": "The slab was cut from the crystal at rev-vdW-DF2's lattice (a = 5.349 Å), and is 7.6 Å thick, with its lowest 60% of atoms held and Co and Si outermost. In rev-vdW-DF2 its surface energy is 16% above that of the lowest face that was tried, (111), at chemical potentials midway between those of the film's equilibria with its two neighbouring solids.", "dft": "Plane-wave PAW DFT in our DFT code. Each adsorbed fragment and each step was calculated alone on a slab about 11 to 14 Å wide. Learned potentials proposed poses and paths, and rev-vdW-DF2 gave the structures and the adsorbates' harmonic vibrations. r²SCAN+rVV10, optB88-vdW and RPBE are single points on those. optB88-vdW is close kin to rev-vdW-DF2, so their agreement shows little. RPBE has no dispersion, and can leave a molecule unbound on those structures, which acts as a false barrier to its landing, so its kinetics means little for bulky precursors.", "network": "The steps were listed by rule: the loss of each ligand, the scissions of small fragments, chosen transfers of H and of ligands, and the ways to volatile products. A step outside that list may be faster. A metal complex or silane that any of our cycles doses is taken only in the pose in which it lands, even where a step makes it on the face. Some have a form that is lower by 0.2 to about 2 eV, so such a step can be far too slow. A larger ligand breaks down only by the one or two routes that a rough search with the learned potential PET-MAD found easiest, and takes H in one order. That choice matters: for one Ru precursor, adding other cycles' carbon fragments cut the growth 7 to 600 times, and the precursor's own deposition thousands of times.", "rates": "Harmonic transition-state theory, on the adsorbates' own modes less a saddle's lowest, with those under 50 cm⁻¹ raised to that, and ideal gases with their full entropy. There's no tunnelling, and equivalent paths count once. Diffusion and a molecule's landing in its adsorbed state are assumed to have no barrier. An atom joins or leaves a solid, with no barrier, as a bare adatom. On a flat face a lone one usually lies well above the solid, so the last ligand may leave more easily at a real step or island. A metal atom can also do so with one of the face's O, as at a kink, and in a further run with one halogen. Either can give etching, which may or may not be real. Where DFT's layers of a compound film's own elements, or of Al or Zn, gather into islands, atoms also pass straight between those and the solids, which can speed etching as well as growth, though a step's values are a lone adatom's. Other atoms first have to leave theirs.", "simulation": "Our own mean-field rate equations, with 15 sites a nm² and nothing fitted to measurements, ran from the clean face for up to 100 cycles. Residues can go on building up for thousands, so even a growth that isn't marked as still changing may later fall, or stop. By-products never return, one with a metal, Si or B but no C or H leaves no faster than its vapour pressure in that functional allows (where it isn't also a reactant, and the calculated solids and 100 Pa of O2 can make it up; RPBE's is often many powers of ten above the others', and can give false etching), and the face keeps its structure. In a cycle, residues stay on top and block the face, and a solid that their chemical potentials favour is only noted. The precursor was also run by itself, on the steps that all its cycles on this face share, and once more with its metal's carbides, nitrides, oxides and phosphides free to grow and one atomic layer of the film within reach. Any carbon of its own can also become graphite, with no barrier, in a third such run, and in no other. In those three its own O, and its N except on a nitride, are crowded as its other fragments are. No other solid has a surface of its own, so the model can miss the growth of an oxide that ends a real window. The cycles ended sooner only where they repeated exactly, or were very slow to integrate. Any others are marked as still changing if their deposit varied by over 5% plus 0.005 atoms a nm² in the last 30, unless they swing. A swing's mean can depend on the time steps. The metal and each calculated compound of the film's two elements can grow, with no barrier to nucleation or to mixing, though a bare metal atom reaches a compound only through its pure solid, and one atomic layer of the earlier film can react in each cycle, or in the whole of a reactant's run by itself. Many windows rest on that depth. Si or B that nothing takes up stays adsorbed, so its dose limits itself by assumption. Bare foreign adatoms that are under 1e-20 a site name no solid, unless the face also holds islands of them, or bare carbon chains.", "crowding": "A fragment's binding weakens as in DFT's layers of it, or of one with the same two or more atoms other than H, and steeply beyond the densest, which a small cell can make too sharp for a large ligand. Any other, and NH3, is raised by the layer's spreading pressure times its van der Waals footprint, and if it's volatile by at most its binding. Any attraction in DFT's layers is left out, unless single atoms gather into islands. A gas with a calculated vapour pressure counts as volatile above 1e-4 Pa, a sharp switch that can itself start or stop the growth. Only this cycle's own layers lend their curves, so another cycle on this face may crowd the same fragment differently. A molecule that may lie on top of the layer takes almost no room, so one that evaporates slowly can pile up past a layer. A metal complex's saddle is raised as its reactants are, and any other by the mean of its two sides. There are no hydrogen bonds between unlike species, so NH3 and H2O are hindered too much. In 5678 of our rev-vdW-DF2 calculations of a fragment or a saddle in a layer of another, made after this rule was chosen, the mean rise was 0.52 eV, and 0.80 eV by this rule, whose mean error was 0.50 eV (77% of the rises' mean size). 40% of those layers were of O, CO, Cl or F, and 75% on pure metals. A full layer can jam, since a step's products need their whole size in it, which can give a false lack of growth. Growth can be very sensitive to those sizes: making one residue 7% smaller cut one cycle's a hundredfold, and giving fragments that differ only in H their own sizes, in place of one, moved some onsets by over 200 K, in several functionals alike. The model also assumes that H crowds only H, that bare metal atoms crowd only each other, that a co-reactant's own O, N, halogen, Si, B, Al or Zn species crowd only each other (but for O beside a halide or oxide precursor), and that all the rest crowd each other. In DFT's layers those groups do crowd each other. The assumption stands in for a real layer's defects and for reactions on top of it, so the groups' amounts can add up to more than a real face holds. One further run has a single group. Where a layer was calculated in two cells, and its lone fragment binds more strongly in the wider one than in the narrower, that gain is left out, as is any smaller repulsion."}, "checks_against_measurements": ["This model missed our pass mark against published processes (70% of each outcome right, and temperatures within 50 K, better than guessing their median and 75% in order). So did an earlier version, whose cases guided its changes. It ran at its own doses, on flat faces, and is fitted to no case, but wasn't built blind to any. Growth counted, self-limited or not, at any temperature that the paper tried, unless one foreign solid stayed favoured. The figures are rev-vdW-DF2's. Its new cases are too few for a pass. Of 6 processes that grew the metal, it grew it in 3, but all of those are just old cases with one more dose. In 6 that grew an oxide or a nitride, it grew no metal, but nothing else either. For 7 precursors, its temperatures of decomposition were a mean 219 K from the published ones (42% of the absolute temperature; +162 K with its sign), or 120 K (23%; +40 K) if their carbon can become graphite, against 85 K for guessing their median. Many of the published ones are only upper bounds, and one is disputed. On the old cases, which are no test of the changes, it grew the metal in 19 of the 24 that did (RPBE in 4, and rev-vdW-DF2 in 2 if every adsorbate crowds every other), and wrongly in 3 of the 11 that didn't. It was off by 78 K (16%; +58 K) in 18 lowest reported temperatures of growth, against 47 K for guessing, and by 267 K (50%; +255 K) in 8 of decomposition, or 126 K (24%; +37 K) with graphite, against 86 K. Temperatures outside 50 to 650 °C count as those ends, and without graphite 9 of the 15 precursors didn't decompose below 650 °C. Most of the processes that grew the metal burn the ligands of Ru, Rh or Ir, and none confirms the model's growth from a chloride, or of a silicide or an aluminide.", "The model also missed our pass mark on published processes for Co, Cu, Ni, Pt, W and four nitrides, with no silicide or aluminide among them. They were listed beforehand, but the model was then changed after runs on closely related cycles, and a few weren't calculated. In rev-vdW-DF2 it grew the metal in 13 of 15 that did (7 if every adsorbate crowds every other, and 4 in RPBE), though two of those were only a Cu precursor's own decomposition. The count stayed at 13 until more of nitrogen's steps were added, which made it 14, but that came after these results had been seen, so the gain is no test. It grew the metal in just 2 of 12 more that had been set aside as poorer tests. It grew a conducting nitride in 2 of 10 that did, and only from 450 °C. Of 28 that gave an oxide, another nitride or nothing, it wrongly grew the conductor in 11 (4 with that crowding), and nothing in 14. With O₂ or O₃ as the only co-reactant, all 12 processes of Co, Cu, Ni and W really gave oxides, but it gave the metal in 7. It was off by a mean 122 K (23% of the absolute temperature; +89 K with its sign) in 11 lowest reported temperatures of growth, most of all on the nitrides, against 79 K for guessing their median. In 11 temperatures of decomposition, many only bounds and none on Cu or Ni, it was off by 264 K (51%; +264 K), or 135 K (26%; +84 K) with graphite, against 66 K. Those figures count as 650 °C the 2 that didn't grow below that, and the 7 that didn't decompose (1 with graphite).", "Against the tabulated enthalpies of 26 whole reactions of 12 precursors (halides, carbonyls and RuO₄), for each molecule of precursor, the mean absolute error was 1.57 eV (47% of the mean size) in rev-vdW-DF2, 1.59 (47%) in r²SCAN+rVV10, 1.94 (57%) in optB88-vdW and 1.76 (52%) in RPBE. Every one was too far uphill in every method, so the methods' spread doesn't show this error. VASP repeated three of them in all but RPBE, and was a further 0.05 to 0.36 eV uphill (2% to 13% of the error). In rev-vdW-DF2, 93 differences between them of over 0.3 eV (5.1 on average) were 15% off, and 95% had the right sign. So rev-vdW-DF2 missed our pass mark (0.5 eV and 15%). For 3 that burn two precursors' ligands, the mean absolute error was 5.53 eV (8.9% of the mean size) in rev-vdW-DF2, 4.46 (7.1%) in r²SCAN+rVV10, 5.67 (9.1%) in optB88-vdW and 4.88 (7.8%) in RPBE. So rev-vdW-DF2 missed our pass mark (the same).", "Against 15 barriers of small molecules on Ru, Rh, Ir and NiAl, derived from measurements (three are those of functionals that match molecular beams, one of them RPBE), the mean absolute error was 0.41 eV (46% of the mean size) in rev-vdW-DF2, 0.50 (55%) in r²SCAN+rVV10, 0.35 (39%) in optB88-vdW and 0.16 (18%) in RPBE. On average rev-vdW-DF2 put the 7 from the gas 0.56 eV (77%) too low, the 5 splittings on the surface 0.29 eV (31%) too low and the 3 recombinations 0.28 eV (22%) too high. In rev-vdW-DF2, 29 differences between them of over 0.2 eV (0.87 on average) were 58% off, and 86% had the right sign. So rev-vdW-DF2 missed our pass mark (0.2 eV and 25%, with differences under 50% off and 85% right in sign). RPBE met it. Trends between faces are barely tested. No measured case had a halogen, a precursor or a large ligand, or was on Mo or a silicide.", "Against 9 binding energies of H, O and small molecules on Ru, Rh and Ir, derived from measurements, the mean absolute error was 0.33 eV (29% of the mean size) in rev-vdW-DF2, 0.49 (43%) in r²SCAN+rVV10, 0.33 (29%) in optB88-vdW and 0.29 (25%) in RPBE. In rev-vdW-DF2, all of them were too strong. RPBE's error is mostly that of NH₃ and two alkanes, which it binds too weakly or not at all. In rev-vdW-DF2, 7 differences between them of over 0.2 eV (0.61 on average) were 25% off, and 100% had the right sign. So rev-vdW-DF2 missed our pass mark (0.2 eV and 25%, with differences under 50% off and 85% right in sign). Trends between faces are barely tested. No measured case had a halogen, a precursor or a large ligand, or was on Mo or a compound."], "this_network": {"fragments": 81, "steps": {"with a saddle": 119, "with an estimated top": 2, "dropped, since a fragment of theirs falls apart by itself": 4}, "layers": 19}, "how_steps_are_given": "Each functional's list is the reaction energy and the barrier (electronic, in eV), and log10 of the rate constant per second at 200, 300 and 400 °C. All are for the bare face, and count from reactants that lie apart, so crowding changes them. A rate is the constant times each reactant's coverage, and a landing's is for one site at its dose's pressure. The bonds and the prefactor are rev-vdW-DF2's, and the prefactor goes with the electronic barrier at 300 °C. The lists of fastest steps rank only scissions, chosen transfers and desorption, and not additions or most other reverse steps, which may be faster.", "cycle": {"simulation": "rev-vdW-DF2's at 400 °C", "outcome": "no growth of CoSi2, with solid C favoured", "route": "A closed route for one unit of film, which doesn't run at any useful rate. It's pieced together from the commonest steps in any of that simulation's cycles, with a preference for taking up a co-reactant and for ordinary by-products.", "net": {"reaction": "CoH(PF3)4(g) + 2 SiH3N(CH3)2(g) → CoSi2(s) + 4 PF3(g) + 2 CH3NCH2(g) + 9/2 H2(g)", "electronic energy, and free energy at 200, 300 and 400 °C with each gas at 1 bar, in eV": {"rev-vdW-DF2": [3.27, -2.37, -3.38, -4.4], "r²SCAN+rVV10": [4.49, -1.14, -2.16, -3.17], "optB88-vdW": [3.51, -2.12, -3.14, -4.15], "RPBE": [2.55, -3.08, -4.1, -5.11]}, "agreement": "The functionals agree on the sign at 300 °C, where they differ by up to 1.94 eV, or 61% of its mean size.", "by_other_methods": {"about": "Enthalpy at 298 K, partly from measurement. The gases and the solid's free atoms are in each method, in Gaussians, with rev-vdW-DF2's vibrations. The atoms condense by their elements' measured enthalpies of sublimation (CRC Handbook, 2000), and a compound forms from its elements in rev-vdW-DF2. It has no spin–orbit coupling, whose lowering of a heavy atom would put deposition further downhill. No rate or simulation uses it. Against the tabulated enthalpies of 12 reductions of gaseous halides and oxides by H₂, the mean absolute error was 0.46 eV (20% of the mean size) in ωB97M-V, 0.55 (23%) in ωB97M(2) and 0.35 (15%) in CCSD(T). So ωB97M-V missed our pass mark (0.5 eV and 15%). On the 26 reactions by which the slabs' methods were checked, the mean absolute error was 0.72 eV (21% of the mean size) in ωB97M-V, 0.85 (25%) in ωB97M(2) and 0.32 (9.4%) in CCSD(T). On the 3 that burn ligands, the mean absolute error was 1.68 eV (2.7% of the mean size) in ωB97M-V, 1.68 (2.7%) in ωB97M(2) and 0.32 (2.1%) in CCSD(T) (on the 1 that gave a value). No scored case had Rh or Ir. The double hybrid ωB97M(2) can break down on Ni and Co complexes: it gives 4.0 eV for Ni(CO)4 → Ni + 4 CO, over twice CCSD(T)'s 1.9. No scored case had Co.", "enthalpy_at_25_°C_eV": {"ωB97M-V": 1.93, "ωB97M(2)": 5.12}}}, "doses": [{"dose": "CoH(PF3)4", "sum": "CoH(PF3)4(g) + 2 Si* → CoSi2(s) + 4 PF3(g) + 1/2 H2(g)", "steps": [{"step": "CoH(PF3)4(g) → CoH(PF3)4*", "rev-vdW-DF2": [-0.54, 0.0, 3.6, 3.3, 2.8], "r²SCAN+rVV10": [-0.65, 0.0, 3.6, 3.6, 3.5], "optB88-vdW": [-0.75, 0.0, 3.6, 3.6, 3.5], "RPBE": [0.27, 0.27, -4.5, -3.8, -3.3]}, {"step": "CoH(PF3)4* → Co(PF3)4* + H*", "rev-vdW-DF2": [0.33, 0.55, 8.0, 8.8, 9.5], "r²SCAN+rVV10": [0.26, 0.59, 7.5, 8.5, 9.2], "optB88-vdW": [0.31, 0.54, 8.0, 8.9, 9.5], "RPBE": [0.83, 1.01, 3.1, 4.8, 6.0], "bonds_at_the_saddle": "Co–H 2.33 Å", "log10_prefactor": 13.6}, {"step": "Co(PF3)4* → Co(PF3)3* + PF3*", "rev-vdW-DF2": [-2.9, 0.36, 7.2, 7.9, 8.4], "r²SCAN+rVV10": [-3.31, 0.17, 9.3, 9.6, 9.8], "optB88-vdW": [-2.71, 0.45, 6.3, 7.1, 7.7], "RPBE": [-2.54, 0.93, 1.2, 2.9, 4.1], "bonds_at_the_saddle": "Co–P 2.22 Å", "log10_prefactor": 11.1}, {"step": "Co(PF3)3* → Co(PF3)2* + PF3*", "rev-vdW-DF2": [-0.24, 0.82, 3.9, 5.4, 6.5], "r²SCAN+rVV10": [-0.16, 1.01, 1.9, 3.8, 5.1], "optB88-vdW": [-0.28, 0.79, 4.3, 5.7, 6.8], "RPBE": [-0.44, 0.87, 3.4, 5.0, 6.2], "bonds_at_the_saddle": "Co–P 2.17 Å", "log10_prefactor": 12.7}, {"step": "Co(PF3)2* → Co(PF3)* + PF3*", "rev-vdW-DF2": [-1.62, 0.39, 9.0, 9.7, 10.2], "r²SCAN+rVV10": [-1.81, 0.46, 8.2, 9.0, 9.6], "optB88-vdW": [-1.46, 0.45, 8.3, 9.1, 9.7], "RPBE": [-1.59, 0.47, 8.0, 8.9, 9.5], "bonds_at_the_saddle": "Co–P 2.15 Å", "log10_prefactor": 13.1}, {"step": "Co(PF3)* → Co* + PF3*", "rev-vdW-DF2": [-0.19, 0.79, 4.2, 5.7, 6.7], "r²SCAN+rVV10": [-0.12, 0.9, 3.0, 4.7, 5.8], "optB88-vdW": [-0.24, 0.83, 3.8, 5.4, 6.4], "RPBE": [-0.26, 0.84, 3.7, 5.2, 6.3], "bonds_at_the_saddle": "Co–P 2.35 Å", "log10_prefactor": 12.6}, {"step": "PF3* → PF3(g)", "times": "4", "rev-vdW-DF2": [1.46, 1.46, 2.0, 4.5, 6.3], "r²SCAN+rVV10": [1.79, 1.79, -1.5, 1.6, 3.8], "optB88-vdW": [1.47, 1.47, 1.9, 4.4, 6.2], "RPBE": [0.94, 0.94, 7.6, 9.1, 10.1], "log10_prefactor": 17.3}, {"step": "2 H* → H2*", "times": "1/2", "rev-vdW-DF2": [0.13, 0.34, 10.7, 11.4, 11.8], "r²SCAN+rVV10": [0.29, 0.49, 9.2, 10.1, 10.7], "optB88-vdW": [0.09, 0.34, 10.7, 11.4, 11.8], "RPBE": [0.07, 0.31, 11.1, 11.7, 12.1], "bonds_at_the_saddle": "H–H 1.38 Å", "log10_prefactor": 14.4}, {"step": "H2* → H2(g)", "times": "1/2", "rev-vdW-DF2": [0.39, 0.39, 11.3, 11.8, 12.2], "r²SCAN+rVV10": [0.52, 0.52, 9.9, 10.7, 11.2], "optB88-vdW": [0.36, 0.36, 11.6, 12.1, 12.4], "RPBE": [0.22, 0.22, 13.0, 13.1, 13.1], "log10_prefactor": 15.3}, {"step": "Co* → Co(s)", "reaction_energy_eV": {"rev-vdW-DF2": 1.18, "r²SCAN+rVV10": 1.08, "optB88-vdW": 1.07, "RPBE": 1.26}}, {"step": "Co(s) + Si* → CoSi(s)", "reaction_energy_eV": {"rev-vdW-DF2": -1.18, "r²SCAN+rVV10": -0.94, "optB88-vdW": -1.02, "RPBE": -1.03}}, {"step": "CoSi(s) + Si* → CoSi2(s)", "reaction_energy_eV": {"rev-vdW-DF2": -0.18, "r²SCAN+rVV10": -0.16, "optB88-vdW": -0.19, "RPBE": -0.08}}]}, {"dose": "SiH3N(CH3)2", "sum": "2 SiH3N(CH3)2(g) → 2 CH3NCH2(g) + 4 H2(g) + 2 Si*", "steps": [{"step": "SiH3N(CH3)2(g) → SiH3N(CH3)2*", "times": "2", "rev-vdW-DF2": [-0.93, 0.0, 5.0, 4.9, 4.9], "r²SCAN+rVV10": [-1.09, 0.0, 5.0, 4.9, 4.9], "optB88-vdW": [-0.97, 0.0, 5.0, 4.9, 4.9], "RPBE": [0.11, 0.11, -2.1, -1.7, -1.3]}, {"step": "SiH3N(CH3)2* → SiH2N(CH3)2* + H*, with no saddle by assumption", "times": "2", "note": "Many starts of SiH3N(CH3)2* fell apart as they relaxed on the learned potential PET-MAD, so the simulation lets it split and rejoin with no saddle, beside any path that has one. DFT didn't test that.", "reaction_energy_eV": {"rev-vdW-DF2": -0.78, "r²SCAN+rVV10": -0.95, "optB88-vdW": -0.68, "RPBE": -0.63}}, {"step": "SiH2N(CH3)2* → SiHN(CH3)2* + H*", "times": "2", "rev-vdW-DF2": [0.04, 0.11, 13.0, 13.1, 13.1], "r²SCAN+rVV10": [-0.06, 0.08, 13.0, 13.1, 13.1], "optB88-vdW": [0.09, 0.15, 13.0, 13.1, 13.1], "RPBE": [-0.33, 0.0, 13.0, 13.1, 13.1], "bonds_at_the_saddle": "Si–H 2.18 Å", "log10_prefactor": 14.0}, {"step": "SiHN(CH3)2* → SiN(CH3)2* + H*", "times": "2", "rev-vdW-DF2": [-0.36, 0.18, 11.6, 11.8, 12.0], "r²SCAN+rVV10": [-0.58, 0.03, 13.0, 13.1, 13.1], "optB88-vdW": [-0.2, 0.25, 10.8, 11.2, 11.5], "RPBE": [-0.34, 0.08, 12.7, 12.8, 12.8], "bonds_at_the_saddle": "Si–H 2.28 Å", "log10_prefactor": 13.5}, {"step": "SiN(CH3)2* → N(CH3)2* + Si*", "times": "2", "rev-vdW-DF2": [0.08, 1.02, 0.7, 2.6, 3.9], "r²SCAN+rVV10": [0.09, 1.17, -0.9, 1.3, 2.8], "optB88-vdW": [-0.02, 0.94, 1.5, 3.3, 4.5], "RPBE": [0.49, 1.4, -3.3, -0.7, 1.1], "bonds_at_the_saddle": "N–Si 2.41 Å", "log10_prefactor": 11.6}, {"step": "N(CH3)2* → CH3NCH2* + H*", "times": "2", "rev-vdW-DF2": [0.29, 1.18, 1.3, 3.3, 4.7], "r²SCAN+rVV10": [0.25, 1.14, 1.8, 3.7, 5.0], "optB88-vdW": [0.23, 1.27, 0.3, 2.5, 4.0], "RPBE": [0.12, 1.19, 1.3, 3.2, 4.6], "bonds_at_the_saddle": "C–H 1.58 Å", "log10_prefactor": 13.7}, {"step": "CH3NCH2* → CH3NCH2(g)", "times": "2", "rev-vdW-DF2": [1.89, 1.89, -1.8, 1.5, 3.9], "r²SCAN+rVV10": [2.09, 2.09, -3.9, -0.2, 2.4], "optB88-vdW": [1.98, 1.98, -2.7, 0.8, 3.2], "RPBE": [1.13, 1.13, 6.4, 8.3, 9.6], "log10_prefactor": 18.2}, {"step": "2 H* → H2*", "times": "4", "values": "as above"}, {"step": "H2* → H2(g)", "times": "4", "values": "as above"}]}]}, "competing_reactions": {"fastest_steps_of_each_reactant_and_ligand": {"CoH(PF3)4*": [{"step": "CoH(PF3)4* → CoH(PF3)4(g)", "rev-vdW-DF2": [0.54, 0.54, 12.5, 13.1, 13.1], "r²SCAN+rVV10": [0.65, 0.65, 11.3, 12.4, 13.0], "optB88-vdW": [0.75, 0.75, 10.3, 11.5, 12.3], "RPBE": [-0.27, 0.0, 13.0, 13.1, 13.1], "log10_prefactor": 17.9}, {"step": "CoH(PF3)4* → Co(PF3)4* + H*", "values": "as above"}, {"step": "CoH(PF3)4* + H* → Co(PF3)4* + H2*", "rev-vdW-DF2": [0.46, 0.67, 7.2, 8.3, 9.2], "r²SCAN+rVV10": [0.55, 0.9, 4.6, 6.2, 7.4], "optB88-vdW": [0.4, 0.65, 7.4, 8.5, 9.3], "RPBE": [0.9, 0.9, 3.5, 5.3, 6.6], "bonds_at_the_saddle": "Co–H 2.30 Å, H–H 0.91 Å", "log10_prefactor": 14.2}], "SiH3N(CH3)2*": [{"step": "SiH3N(CH3)2* → SiH2N(CH3)2* + H*, with no saddle by assumption", "values": "as above"}, {"step": "SiH3N(CH3)2* → SiH2N(CH3)2* + H*", "note": "Its top is the highest of several saddles.", "rev-vdW-DF2": [-0.78, 0.11, 11.1, 11.3, 11.4], "r²SCAN+rVV10": [-0.95, 0.19, 10.2, 10.5, 10.8], "optB88-vdW": [-0.68, 0.08, 11.4, 11.5, 11.6], "RPBE": [-0.63, 0.07, 11.6, 11.7, 11.7], "bonds_at_the_saddle": "Si–H 1.52 Å", "log10_prefactor": 12.3}, {"step": "SiH3N(CH3)2* → SiH3N(CH3)2(g)", "rev-vdW-DF2": [0.93, 0.93, 9.0, 10.5, 11.5], "r²SCAN+rVV10": [1.09, 1.09, 7.3, 9.1, 10.3], "optB88-vdW": [0.97, 0.97, 8.5, 10.1, 11.2], "RPBE": [-0.11, 0.0, 13.0, 13.1, 13.1], "log10_prefactor": 18.7}], "PF3*": [{"step": "PF3* → PF2* + F*", "rev-vdW-DF2": [0.03, 0.87, 3.6, 5.1, 6.3], "r²SCAN+rVV10": [0.01, 0.93, 3.0, 4.7, 5.9], "optB88-vdW": [0.02, 0.89, 3.4, 5.0, 6.1], "RPBE": [0.13, 0.99, 2.3, 4.1, 5.4], "bonds_at_the_saddle": "P–F 2.02 Å", "log10_prefactor": 12.8}, {"step": "PF3* → PF3(g)", "values": "as above"}]}, "the_precursor_alone": {"about": "One dose and purge of the precursor on the clean face at 400 °C, in rev-vdW-DF2's simulation.", "gases_given_off_less_taken_up_per_nm2": {"SiF2(g)": 1.4, "PF3(g)": 1.3, "CoH(PF3)4(g)": -0.56, "H2(g)": 0.28}, "left_on_each_nm2": {"Si*": 6.2, "Co*": 3.9, "P*": 0.97, "SiF*": 0.2}, "one_of_its_routes": "CoH(PF3)4(g) → Co* + 4 PF3(g) + 1/2 H2(g)", "steps": [{"step": "CoH(PF3)4(g) → CoH(PF3)4*", "values": "as above"}, {"step": "CoH(PF3)4* → Co(PF3)4* + H*", "values": "as above"}, {"step": "Co(PF3)4* → Co(PF3)3* + PF3*", "values": "as above"}, {"step": "Co(PF3)3* → Co(PF3)2* + PF3*", "values": "as above"}, {"step": "Co(PF3)2* → Co(PF3)* + PF3*", "values": "as above"}, {"step": "Co(PF3)* → Co* + PF3*", "values": "as above"}, {"step": "PF3* → PF3(g)", "times": "4", "values": "as above"}, {"step": "2 H* → H2*", "times": "1/2", "values": "as above"}, {"step": "H2* → H2(g)", "times": "1/2", "values": "as above"}]}, "by_thermodynamics": {"about": "Each reactant's most favourable overall reaction by itself or with the film, whatever its rate, among the calculated solids and this network's gases, by rev-vdW-DF2's free energy at 300 °C.", "CoH(PF3)4": {"reaction": "2 CoSi2(s) + CoH(PF3)4(g) → 2 CoP2(s) + CoSi(s) + 3 SiF4(g) + 1/2 H2(g)", "electronic energy, and free energy at 200, 300 and 400 °C with each gas at 1 bar, in eV": {"rev-vdW-DF2": [-9.94, -11.48, -11.77, -12.06], "r²SCAN+rVV10": [-9.91, -11.46, -11.75, -12.03], "optB88-vdW": [-10.19, -11.74, -12.03, -12.31], "RPBE": [-9.32, -10.87, -11.16, -11.44]}, "agreement": "The functionals agree on the sign at 300 °C, where they differ by up to 0.87 eV, or 7% of its mean size."}, "SiH3N(CH3)2": {"reaction": "7/4 CoSi2(s) + SiH3N(CH3)2(g) → 1/4 Si3N4(s) + 7/4 CoSi(s) + 2 SiC(s) + 9/2 H2(g)", "electronic energy, and free energy at 200, 300 and 400 °C with each gas at 1 bar, in eV": {"rev-vdW-DF2": [-1.85, -4.07, -4.39, -4.71], "r²SCAN+rVV10": [-1.9, -4.12, -4.44, -4.76], "optB88-vdW": [-1.97, -4.19, -4.51, -4.83], "RPBE": [-0.74, -2.96, -3.28, -3.61]}, "agreement": "The functionals agree on the sign at 300 °C, where they differ by up to 1.23 eV, or 30% of its mean size."}}, "decomposition_in_the_gas": {"method": "Single points in Gaussian bases in our DFT code, on PBE0-D3(BJ) structures, for the single steps that a search with the learned potential OrbMol-v2 found likeliest. Saddles have transition-state theory's rates, and bonds that break without one a ceiling, from rejoining at every collision. The rates are for 10 Pa of the vapour in 100 Pa of N2, and are forward ones alone, so less is lost where the products rejoin. Surfaces, chains and routes of several steps aren't counted, and can be far faster. Against 5 measured rates of silanes' and aluminium alkyls' eliminations at high pressure, the rates were off by a mean factor of 18.1 in ωB97M-V, 19.8 in PBE0-D3(BJ) and 86.0 in r²SCAN-D4. As free-energy barriers, in ωB97M-V, 8 differences between them of over 0.2 eV (0.68 on average) were 29% off, and 100% had the right sign. So ωB97M-V missed our pass mark (tenfold, with differences under 50% off and 85% right in sign). No transition metal's rate was checked, nor the slowing at low pressure. These rates aren't in the simulation.", "CoH(PF3)4": {"fastest_at_400_°C": "CoH(PF3)4 → CoH(PF3)3 + PF3", "log10 of a ceiling on the calculated channels' forward rate per second at 200, 300 and 400 °C": {"ωB97M-V": [-0.3, 3.3, 5.7], "PBE0-D3(BJ)": [-1.5, 2.3, 5.0], "r²SCAN-D4": [-3.6, 0.6, 3.5], "ωB97M(2)": [-6.0, -1.4, 1.8], "CCSD(T)": [-2.4, 1.6, 4.3]}}, "SiH3N(CH3)2": {"fastest_at_400_°C": "SiH3N(CH3)2 → SiHN(CH3)2 + H2", "log10 of the calculated channels' forward rate per second at 200, 300 and 400 °C": {"ωB97M-V": [-14.8, -9.8, -6.3], "PBE0-D3(BJ)": [-13.4, -8.7, -5.3], "r²SCAN-D4": [-12.9, -8.3, -4.9], "ωB97M(2)": [-15.8, -10.6, -7.0], "CCSD(T)": [-15.0, -10.0, -6.5]}}}}, "simulated_growth": {"about": "Simulated every 25 °C. Growth is the metal's atoms a nm² in the last cycle, and counts from 0.15. It's unlimited, as in chemical vapour deposition, if it's over 30 or if a dose of the precursor by itself still deposits over a quarter as much after 200 to 1,900 s of it, on the shared steps, which lack any traps or routes that this cycle's add. That deposit may then still be changing, by tenfold or more. What one reactant deposits otherwise is named at about that share, and etching is a net loss of the metal. Such rates assume an endless supply of gas. Self-limited growth needn't be saturated, since the cycle may clear the residues that stop a reactant by itself. A window is where growth is self-limited, the metal's share of the deposit is within 9 at.% of the film's, the precursor doesn't go on depositing with its residues, and no foreign solid is named. One is named only if it's favoured at the end of every dose (in unlimited growth, of the precursor's), among the elements and the incomplete set of compounds, nearly all binary, that were calculated. The face also has to hold over one atom a nm² of each of its foreign elements, even if only in whole ligands, so a solid may be favoured within a window too. Of several, the one that gains most for each of its atoms is named, though another may be more stable. All four functionals put every checked deposition from a halide, a carbonyl or RuO4 too far uphill, by about half of its enthalpy's mean size, so a lack of growth, or etching, may be false even where they agree.", "doubt": "Any metal from the precursor by itself grows at this compound face's rates, though it would soon cover the face, so such growth may be false. ", "rev-vdW-DF2": {"outcomes": {"50 to 650 °C": "no growth of CoSi2, with solid C favoured"}, "°C": [100, 150, 200, 250, 300, 350, 400], "Co in a cycle": [0, 0, 0, 0, 0, 0, 0], "Si in a cycle": [0.0091, 0, 0, 0, 0, 0, 0], "Co from the precursor alone": [0, 0, 0, 0.006, 0.0071, 0.0062, 0.011], "still_changing_in_the_last_cycle": "100 °C", "at_400_°C_where_the_cycles_give_no_growth": {"left_on_each_nm2": {"Si*": 15, "C2*": 3.7, "P*": 0.97}, "most_limiting_step": "CoH(PF3)4* → Co(PF3)4* + H*, in the dose and purge of CoH(PF3)4. Its barrier on the bare face is 0.55 eV. Made ten times faster both ways, it raises the growth a few cycles later from 4.4e-05 to 0.00044, the most of 24 tried that pile up no residue. Over the last 20 of 200 more cycles the mean growth is 0.0003 with that haste, and 4.2e-05 without."}}, "r²SCAN+rVV10": {"outcomes": {"50 °C": "no growth of CoSi2, with solid Si3N4 favoured", "75 to 125 °C": "no growth of CoSi2, with solid C favoured", "150 °C": "no growth of CoSi2, with solid Si3N4 favoured", "175 to 650 °C": "no growth of CoSi2, with solid C favoured"}, "°C": [100, 150, 200, 250, 300, 350, 400], "Co in a cycle": [0, 0, 0, 0, 0, 0, 0], "Si in a cycle": [0, 0, 0, 0, 0, 0, 0], "Co from the precursor alone": [0.017, 0, 0, 0, 0, 0, 0], "still_changing_in_the_last_cycle": "75 °C", "at_400_°C_where_the_cycles_give_no_growth": {"left_on_each_nm2": {"Si*": 15, "C2*": 4.6, "P*": 1.7}, "most_limiting_step": "None was confirmed. Making SiH3N(CH3)2* → SiH2N(CH3)2* + H* ten times faster both ways raises the growth a few cycles later from 2.2e-08 to 1.6e-07, the most of 29 tried that pile up no residue, but that gain fades. Over the last 20 of 200 more cycles the mean growth is 3e-09 with that haste, and 4.8e-09 without. No other step was followed so long."}}, "optB88-vdW": {"outcomes": {"50 to 625 °C": "no growth of CoSi2, with solid C favoured", "650 °C": "no growth of CoSi2, with solid C favoured; the precursor by itself deposits more if its residues can form Co2P"}, "°C": [100, 150, 200, 250, 300, 350, 400], "Co in a cycle": [0, 0, 0, 0, 0, 0, 0], "Si in a cycle": [0, 0, 0, 0.0062, 0.0059, 0.0068, 0.01], "Co from the precursor alone": [0, 0, 0, 0.0063, 0.016, 0.029, 0.028], "still_changing_in_the_last_cycle": "525 °C", "at_400_°C_where_the_cycles_give_no_growth": {"left_on_each_nm2": {"Si*": 15, "C2*": 2.5, "P*": 2.1}, "most_limiting_step": "None was confirmed. Making CoH(PF3)4* → Co(PF3)4* + H* ten times faster both ways raises the growth a few cycles later from 0.0049 to 0.046, the most of 22 tried that pile up no residue, but that gain fades. Over the last 20 of 200 more cycles the mean growth is 0.00059 with that haste, and 0.0035 without. No other step was followed so long."}}, "RPBE": {"outcomes": {"50 °C": "no growth of CoSi2", "75 °C": "no growth of CoSi2, with solid SiC favoured", "100 °C": "no growth of CoSi2, with solid Si3N4 favoured", "125 to 200 °C": "no growth of CoSi2, with solid C favoured", "225 °C": "no growth of CoSi2", "250 to 425 °C": "no growth of CoSi2, with solid C favoured", "450 to 650 °C": "no growth of CoSi2"}, "°C": [100, 150, 200, 250, 300, 350, 400], "Co in a cycle": [0.045, 0, 0.0072, 0, 0, 0, 0], "Si in a cycle": [0.091, 0, 0.014, 0.0074, 0.006, 0.0057, 0.0056], "Co from the precursor alone": [0, 0, 0, 0, 0, 0, "etches all within reach"], "still_changing_in_the_last_cycle": "75 to 100 and 200 to 250 °C", "at_400_°C_where_the_cycles_give_no_growth": {"left_on_each_nm2": {"Si*": 15, "Co*": 1.9, "C2*": 0.67}, "most_limiting_step": "None was confirmed. Making SiH3N(CH3)2* → SiH2N(CH3)2* + H* ten times faster both ways raises the growth a few cycles later from 0.0026 to 0.016, the most of 13 tried that pile up no residue, but that gain fades. Over the last 20 of 200 more cycles the mean growth is 0.0013 with that haste, and 0.00098 without. No other step was followed so long."}}, "rev-vdW-DF2, if every adsorbate crowds every other": {"50 to 75 °C": "no growth of CoSi2", "100 to 175 °C": "no growth of CoSi2, with solid C favoured", "200 °C": "no growth of CoSi2, with solid Si3N4 favoured", "225 to 650 °C": "no growth of CoSi2"}}, "one_simulated_cycle": {"about": "Cycle 100 of rev-vdW-DF2's simulation at 400 °C, on each nm². Only the largest amounts are given.", "doses": [{"dose": "CoH(PF3)4", "gases_given_off_less_taken_up": {}, "left_after_its_purge": {"Si*": 15, "C2*": 3.7, "P*": 0.97}, "change_in_solids": {}}, {"dose": "SiH3N(CH3)2", "gases_given_off_less_taken_up": {}, "left_after_its_purge": {"Si*": 15, "C2*": 3.7, "P*": 0.97}, "change_in_solids": {}}]}, "simulated_window_up_to_400_°C": {"rev-vdW-DF2": "none", "r²SCAN+rVV10": "none", "optB88-vdW": "none", "RPBE": "none", "agreement": "No functional has one.", "rev-vdW-DF2, if every adsorbate crowds every other": "none"}}